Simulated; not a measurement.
{"formula": "Fe3(AsO4)2(O2)4", "space_group": "P1", "property": "electric field gradients and quadrupole couplings", "method": {"name": "r²SCAN+U (U = 2.5 eV on Fe)", "program": "dft", "known_error": "In our tests on 74 crystals, none a known magnet or with a U, 83 quadrupole couplings lay typically 10% from the measured ones, but small ones can be far off, and in four salts with nearly degenerate d orbitals Fe's Mössbauer splittings were mostly 1.6 to 3 times too large."}, "notes": ["The gradients are for atoms at rest. Vzz is the tensor's principal value of largest size. A coupling is the size of eQVzz/h, for the isotope's tabulated quadrupole moment Q (Stone, IAEA, INDC(NDS)-0833, 2021). A site's number counts its element's sites in the structure's order.", "The gradients are those of the magnetic state, whose order, uneven filling of the orbitals or slight distortion can give a site a gradient or an asymmetry that the structure's symmetry forbids. Where it makes a site's atoms differ, the largest is given. An NQR line leaves out the hyperfine field of that order, which would split it.", "The remaining notes are on the crystal's structure and ground state.", "In our tests on oxides, the gap in r²SCAN with a U missed measured ones by 0.5 eV on average, and was about as often too wide as too narrow.", "r²SCAN+U can choose the wrong magnetic order, or give one to a crystal that really has none."], "caution": "Some of these results are doubtful; see the notes after them.", "values": {"sites": {"Fe1": {"Vzz_1e21_V_per_m2": -6.75, "asymmetry": 0.35}, "Fe2": {"Vzz_1e21_V_per_m2": -6.2, "asymmetry": 0.45}, "Fe3": {"Vzz_1e21_V_per_m2": -6.45, "asymmetry": 0.7}, "As1": {"Vzz_1e21_V_per_m2": 4.64, "asymmetry": 0.2, "Vzz_axis": "towards a neighbouring O", "isotope": "75As", "quadrupole_coupling_size_MHz": 34.9, "highest_NQR_line_MHz": 17.6}, "As2": {"Vzz_1e21_V_per_m2": 4.3, "asymmetry": 0.13, "Vzz_axis": "towards a neighbouring O", "isotope": "75As", "quadrupole_coupling_size_MHz": 32.4, "highest_NQR_line_MHz": 16.2}, "O1": {"Vzz_1e21_V_per_m2": 19.0, "asymmetry": 0.54, "isotope": "17O", "quadrupole_coupling_size_MHz": 11.8, "highest_NQR_line_MHz": 3.35}, "O2": {"Vzz_1e21_V_per_m2": 14.4, "asymmetry": 0.1, "isotope": "17O", "quadrupole_coupling_size_MHz": 8.92, "highest_NQR_line_MHz": 2.67}, "O3": {"Vzz_1e21_V_per_m2": 18.9, "asymmetry": 0.55, "isotope": "17O", "quadrupole_coupling_size_MHz": 11.7, "highest_NQR_line_MHz": 3.34}, "O4": {"Vzz_1e21_V_per_m2": 14.4, "asymmetry": 0.09, "isotope": "17O", "quadrupole_coupling_size_MHz": 8.91, "highest_NQR_line_MHz": 2.67}, "O5": {"Vzz_1e21_V_per_m2": 13.4, "asymmetry": 0.23, "isotope": "17O", "quadrupole_coupling_size_MHz": 8.32, "highest_NQR_line_MHz": 2.47}, "O6": {"Vzz_1e21_V_per_m2": 12.7, "asymmetry": 0.65, "isotope": "17O", "quadrupole_coupling_size_MHz": 7.89, "highest_NQR_line_MHz": 2.21}, "O7": {"Vzz_1e21_V_per_m2": 19.3, "asymmetry": 0.41, "isotope": "17O", "quadrupole_coupling_size_MHz": 11.9, "highest_NQR_line_MHz": 3.47}, "O8": {"Vzz_1e21_V_per_m2": 13.7, "asymmetry": 0.22, "isotope": "17O", "quadrupole_coupling_size_MHz": 8.45, "highest_NQR_line_MHz": 2.51}, "O9": {"Vzz_1e21_V_per_m2": 20.6, "asymmetry": 0.8, "isotope": "17O", "quadrupole_coupling_size_MHz": 12.7, "highest_NQR_line_MHz": 3.48}, "O10": {"Vzz_1e21_V_per_m2": 13.9, "asymmetry": 0.1, "isotope": "17O", "quadrupole_coupling_size_MHz": 8.62, "highest_NQR_line_MHz": 2.58}, "O11": {"Vzz_1e21_V_per_m2": 14.2, "asymmetry": 0.01, "isotope": "17O", "quadrupole_coupling_size_MHz": 8.77, "highest_NQR_line_MHz": 2.63}, "O12": {"Vzz_1e21_V_per_m2": 21.1, "asymmetry": 0.84, "isotope": "17O", "quadrupole_coupling_size_MHz": 13.1, "highest_NQR_line_MHz": 3.55}, "O13": {"Vzz_1e21_V_per_m2": 13.5, "asymmetry": 0.23, "isotope": "17O", "quadrupole_coupling_size_MHz": 8.35, "highest_NQR_line_MHz": 2.48}, "O14": {"Vzz_1e21_V_per_m2": 19.9, "asymmetry": 0.44, "isotope": "17O", "quadrupole_coupling_size_MHz": 12.3, "highest_NQR_line_MHz": 3.57}, "O15": {"Vzz_1e21_V_per_m2": 12.7, "asymmetry": 0.65, "isotope": "17O", "quadrupole_coupling_size_MHz": 7.85, "highest_NQR_line_MHz": 2.2}, "O16": {"Vzz_1e21_V_per_m2": 13.4, "asymmetry": 0.23, "isotope": "17O", "quadrupole_coupling_size_MHz": 8.31, "highest_NQR_line_MHz": 2.47}}}, "structure": {"cell": {"a": 4.722, "b": 7.942, "c": 8.072, "alpha": 81.39, "beta": 77.02, "gamma": 75.25}, "sites": [["Fe", "1a", 0, 0, 0], ["Fe", "1a", 0.2308, 0.6983, 0.7794], ["Fe", "1a", 0.6876, 0.3499, 0.3894], ["As", "1a", 0.5762, 0.0094, 0.7068], ["As", "1a", 0.6542, 0.689, 0.0718], ["O", "1a", 0.0082, 0.4204, 0.4772], ["O", "1a", 0.0719, 0.7968, 0.43], ["O", "1a", 0.1551, 0.325, 0.3554], ["O", "1a", 0.1662, 0.914, 0.3408], ["O", "1a", 0.3072, 0.1093, 0.8597], ["O", "1a", 0.3305, 0.7623, 0.9924], ["O", "1a", 0.4133, 0.5063, 0.6133], ["O", "1a", 0.5024, 0.8354, 0.6437], ["O", "1a", 0.5312, 0.4589, 0.7499], ["O", "1a", 0.5759, 0.549, 0.2426], ["O", "1a", 0.648, 0.1487, 0.5347], ["O", "1a", 0.6874, 0.2359, 0.0393], ["O", "1a", 0.731, 0.8618, 0.1357], ["O", "1a", 0.832, 0.1918, 0.1663], ["O", "1a", 0.9003, 0.9371, 0.7865], ["O", "1a", 0.9218, 0.5893, 0.9184]], "relaxed_in": "r²SCAN+U (U = 2.5 eV on Fe)", "starting_structure": "a calculated one from the Alexandria database"}, "ground_state": {"method": "r²SCAN+U", "program": "dft", "energy_above_hull_meV_per_atom": 139, "magnetic_order": "ferrimagnetic", "kind_of_order_is_decided_in_this_method": false}, "notes_on_the_results": {"notes": ["By Löwdin's projections, As1's p orbital along the axis of Vzz holds 0.66 electrons, and the two across it 0.65 each on average; As2's p orbital along the axis of Vzz holds 0.66 electrons, and the two across it 0.65 each on average. These counts move charge from anions to cations, so they compare only between sites with like neighbours, and to about 0.03 electron. In our tests an imbalance of under 0.2 electron followed the gradient poorly.", "Where the asymmetry is near 1, Vzz's sign and axis say little.", "The remaining notes are on the crystal's structure and ground state.", "The crystal's relaxation began in space group P-1 with 21 atoms in the primitive cell, and didn't keep that symmetry.", "The crystal holds O₂ or O₃ units that are hardly reduced. They gain from oxygen's fitted energy without having reacted, so it looks more stable than it is.", "The magnetic order is undecided, since the order that was lowest in rougher runs has no final run on this structure.", "The pattern of the opposed spins is in doubt, since the order that was lowest in rougher runs seems to lack a change of structure by which the ground state gained."]}, "run_times": {"this_property": ["r²SCAN+U single point with electric field gradients (21 atoms, 140 k-points, spin-polarised): 96 s on 16 vCPUs (AMD EPYC).", "r²SCAN+U single point (21 atoms, 140 k-points, spin-polarised): 53 s on 16 vCPUs (AMD EPYC).", "Together these used 40 vCPU-minutes."]}}